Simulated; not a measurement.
{"fragment": "cyclo[CH(SiCl)CHCHCHCH]", "formula": "SiC5H5Cl", "face": "C54-TiSi₂(131)", "about": "Part of a network of reactions for the thermal atomic layer deposition of TiSi2 on itself. The slab was cut from the crystal at rev-vdW-DF2's lattice (a = 4.805, b = 8.267, c = 8.541 Å), and is 7.5 Å thick, with its lowest 50% of atoms held and Si and Ti outermost. In rev-vdW-DF2 its surface energy is 10% above that of the lowest face that was tried, (111), at chemical potentials midway between those of the film's equilibria with its two neighbouring solids. In rev-vdW-DF2's tests of this slab with Cl, CO and an adatom, a finer k-mesh than the energies' moved an energy of adsorption by up to 0.01 eV (0.8%), a wider cell (where the site was the same) by 0.008 eV (0.5%), and more held layers by 0.01 eV (0.7%), where the percentages are of those energies' mean size. By rev-vdW-DF2's static energies this ending would take up more Si even at the film's Si-poor limit, so a lone fragment here binds to a face that would probably be partly covered. The film is taken to be this form of the crystal, though it may grow in another, or be amorphous.", "method": "Plane-wave PAW DFT. rev-vdW-DF2 made the structures and vibrations, from starts that learned potentials proposed, and r²SCAN+rVV10, optB88-vdW and RPBE are single points on those structures. optB88-vdW is close kin to rev-vdW-DF2, so their agreement shows little, and RPBE has no dispersion, so it binds large fragments too weakly. A star marks what is adsorbed. Each fragment is alone in its cell on a clean face, where a film that grows is crowded and rough. Energies are electronic, with no zero-point energy unless they say so. The slab is Ti24Si48, with its lowest 36 atoms held, in a cell of 1.11 nm² by 25 Å, with a dipole correction. Its k-mesh is 2×2 shifted for structures and 3×3 shifted for energies, which are extrapolated from a Gaussian smearing of 0.2 eV. Each energy had a search for lower electronic states. rev-vdW-DF2's also tested for a magnet, and the other methods have spin only where it found one. Free molecules and solids were relaxed in rev-vdW-DF2 too, in cells and meshes of their own, and each method has one cutoff for them and the slab. Atoms count as bonded within 1.22 times the sum of their covalent radii plus 0.1 Å, and hollows of different stacking aren't told apart. Wavenumbers are with the slab held still, so by the reduced mass the stretch of a bond to one of its atoms is too low, by up to about half where that atom is much the lighter.", "search": "The learned potential PET-MAD relaxed 112 starts, which were made by docking it at random sites. It then tried 96 changes to the lowest. Another learned potential relaxed 144 more starts. DFT relaxed 3 of the proposed structures.", "known_errors": ["Against 9 binding energies of H, O and small molecules on Ru, Rh and Ir, derived from measurements, the mean absolute error was 0.33 eV (29% of the mean size) in rev-vdW-DF2, 0.49 (43%) in r²SCAN+rVV10, 0.33 (29%) in optB88-vdW and 0.29 (25%) in RPBE. In rev-vdW-DF2, all of them were too strong. RPBE's error is mostly that of NH₃ and two alkanes, which it binds too weakly or not at all. In rev-vdW-DF2, 7 differences between them of over 0.2 eV (0.61 on average) were 25% off, and 100% had the right sign. So rev-vdW-DF2 missed our pass mark (0.2 eV and 25%, with differences under 50% off and 85% right in sign). Trends between faces are barely tested. No measured case had a halogen, a precursor or a large ligand, or was on Mo or a compound.", "A random 75 early fragments were searched again, about three times as hard and from another seed. In rev-vdW-DF2 that found a state over 0.1 eV lower (3% of a mean formation energy) in 6 of them, by at most 0.8 eV. The larger ones among them had had about 50 to 65 starts on PET-MAD, where later ones have 112."], "first_starts_that_became_something_else_on_PET-MAD": {"cyclo[CH(Si)CHCHCHCH]* + Cl*": 28, "[Cl][Si]1[CH]2[CH][CH][CH][CH]21*": 22, "(Cp)* + Cl* + Si*": 4, "(Cp)* + SiCl*": 2, "others": 3}, "formation_energy_eV": {"reaction": "HCl(g) + SiH4(g) + 5 CH4(g) → cyclo[CH(SiCl)CHCHCHCH]* + 10 H2(g)", "rev-vdW-DF2": 2.96, "r²SCAN+rVV10": 3.73, "optB88-vdW": 3.08, "RPBE": 5.42, "range": "2.46 eV, 65% of their mean size (0.77 eV without RPBE)", "signs": "agree"}, "in_rev-vdW-DF2": {"bonded": "Cl to 1 Ti; Si to 2 Si and 2 Ti; C to 1 Si; C to 2 Ti; C to 1 Ti (×2)", "bonds_to_the_slab_Å": {"Cl1–Ti(s)": [2.48], "Si2–Ti(s)": [2.45, 2.72], "Si2–Si(s)": [2.5, 2.65], "C5–Si(s)": [1.98], "C7–Ti(s)": [2.41, 2.49], "C9–Ti(s)": [2.27], "C11–Ti(s)": [2.65]}, "own_bonds_Å": {"Cl1–Si2": 2.3, "Si2–C3": 1.93, "C3–C5": 1.57, "C5–C7": 1.53, "C7–C9": 1.45, "C3–C11": 1.5, "C9–C11": 1.38}, "bader_charge_e": -1.46, "bader_charges_e": {"Cl1": -0.7, "Si2": 0.82, "C3": -0.59, "C5": -0.56, "C7": -0.35, "C9": -0.17, "C11": -0.11}, "work_function_eV": {"clean": 4.38, "with_it": 4.1}, "d_band_centre_of_the_bonded_atoms_when_clean_eV": 1.09, "largest_move_of_a_slab_atom_Å": 0.16, "poses_and_their_eV_above_it_on_the_structures_mesh": [["Cl to 1 Ti; Si to 2 Si and 2 Ti; C to 1 Si; C to 2 Ti; C to 1 Ti (×2)", 0.0], ["Cl to 1 Ti; Si to 2 Si and 2 Ti; C to 1 Si; C to 1 Ti (×3)", 0.35]], "structure_Å": "Cl1 0.00 0.00 2.48; Si2 -0.11 -2.03 1.41; C3 -1.41 -2.99 2.46; H4 -1.03 -3.05 3.50; C5 -1.51 -4.39 1.78; H6 -0.92 -5.17 2.28; C7 -3.01 -4.68 1.65; H8 -3.40 -5.69 1.86; C9 -3.70 -3.53 2.20; H10 -4.79 -3.46 2.29; C11 -2.83 -2.49 2.46; H12 -3.13 -1.51 2.83; Ti(s) 0.03 0.30 0.01; Si(s) -1.55 -1.65 -0.61; Ti(s) 1.07 -2.68 -0.64; Si(s) -0.93 -4.06 -0.08; Ti(s) -2.72 -5.87 -0.52; Ti(s) -3.61 -3.05 -0.02"}, "doubts": ["Some of these results are doubtful; see the notes after them."], "notes_on_the_results": {"doubts": ["In DFT 1 of its 3 starts didn't stay whole, and the lowest of those became cyclo[CH(Si)CHCHCHCH]* + Cl*, so this minimum may be a high and short-lived one, whose energy is no guide to how strongly the face binds it."]}, "run_times": ["a search for a fragment's poses with the learned potential PET-MAD (84 atoms): 989 s on 16 vCPUs (Intel Xeon).", "relaxations with a learned potential, and not DFT (84 atoms): 23 s on one shared H100.", "rev-vdW-DF2 relaxation of a slab, 4 runs (72 to 84 atoms): 31 to 232 s each on 16 vCPUs (AMD EPYC, Intel Xeon).", "rev-vdW-DF2 single point on a slab, with a search for lower electronic states, 3 runs (72 to 84 atoms): 14 to 344 s each on 16 vCPUs (AMD EPYC).", "r²SCAN+rVV10 single point on a slab, with a search for lower electronic states, 2 runs (72 to 84 atoms): 96 to 104 s each on 16 vCPUs (AMD EPYC).", "optB88-vdW single point on a slab, with a search for lower electronic states, 2 runs (72 to 84 atoms): 31 s each on 16 vCPUs (AMD EPYC).", "RPBE single point on a slab, with a search for lower electronic states, 2 runs (72 to 84 atoms): 40 to 44 s each on 16 vCPUs (AMD EPYC, Intel Xeon).", "rev-vdW-DF2 force constants of an adsorbate by finite differences in the DFT code, 2 runs (84 atoms): 395 to 721 s each on 16 vCPUs (AMD EPYC, Intel Xeon)."]}